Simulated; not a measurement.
{"material": "amorphous Si₆₈Al₂₆Ca₆ oxynitride with 45% N", "nominal_atomic_percent": {"Al": 10.49, "Ca": 2.42, "N": 26.84, "O": 32.8, "Si": 27.45}, "how_its_cells_were_made": "The learned potential PET-MAD-S 1.6 cooled 6 melts of about 98 atoms (starting temperature 4000 to 4400 K) at 87 to 97 K/ps, with its pressure corrected to DFT's, to 45% of their starting temperature, and then to 300 K in a few ps. VASP, in r²SCAN+rVV10 without spin, then relaxed each glass's atoms and volume at 0 K. Springs kept the hot anions from pairing. So fast a quench leaves more disorder than a real glass has, and the composition may really crystallise or unmix.", "cell": "Number 4 of 6. One cell's values scatter about the glass's.", "atoms_in_the_cell": {"Al": 10, "Ca": 2, "N": 26, "O": 32, "Si": 27}, "structure": {"method": "A learned potential's quench, last relaxed in r²SCAN+rVV10 by our DFT code.", "cubic_cell_side_angstrom": 10.526, "positions_angstrom": {"Al": [[7.73, 8.99, 10.02], [2.9, 7.7, 0.51], [4.31, 7.02, 6.9], [6.88, 7.54, 7.05], [8.79, 1.36, 8.23], [7.31, 1.01, 1.86], [6.55, 4.1, 0.95], [6.69, 8.8, 4.21], [9.4, 7.98, 7.66], [3.49, 4.66, 0.47]], "Ca": [[9.57, 4.92, 8.14], [1.42, 1.75, 9.41]], "N": [[5.74, 6.44, 8.07], [9.17, 0.79, 2.08], [3.58, 1.41, 1.94], [4.88, 3.69, 1.25], [0.63, 7.56, 4.52], [7.0, 1.26, 8.41], [2.16, 5.31, 4.32], [9.7, 1.71, 9.68], [4.35, 5.48, 5.9], [3.43, 8.28, 7.93], [2.44, 9.78, 3.32], [3.97, 6.33, 10.41], [8.51, 2.41, 4.31], [9.67, 3.4, 1.66], [9.68, 5.17, 4.67], [1.41, 7.95, 9.95], [2.32, 7.33, 2.22], [5.76, 7.72, 5.56], [7.31, 2.4, 0.5], [0.43, 8.85, 7.38], [9.43, 9.04, 0.18], [6.13, 1.64, 3.15], [3.83, 9.34, 0.81], [10.49, 8.98, 2.64], [8.24, 7.68, 4.0], [6.71, 10.31, 0.43]], "O": [[4.88, 1.45, 10.06], [7.68, 5.23, 1.71], [7.61, 4.34, 7.49], [1.12, 3.83, 8.53], [10.1, 6.35, 1.0], [6.32, 5.04, 9.86], [6.22, 7.9, 10.5], [9.59, 6.96, 9.06], [2.56, 3.41, 6.22], [0.97, 5.58, 6.6], [5.98, 8.92, 2.59], [7.14, 10.38, 4.8], [6.3, 2.1, 5.9], [9.75, 0.75, 7.03], [5.26, 3.36, 7.97], [0.34, 2.73, 3.89], [4.61, 0.68, 7.47], [3.46, 9.6, 5.82], [7.75, 8.66, 8.2], [8.47, 6.86, 6.51], [10.36, 3.29, 6.43], [6.88, 5.45, 4.67], [9.62, 9.6, 5.2], [4.2, 3.54, 4.02], [4.54, 6.2, 3.33], [2.3, 10.37, 8.36], [8.95, 4.37, 10.16], [2.92, 3.1, 10.3], [1.26, 0.08, 1.0], [2.47, 4.81, 1.81], [3.76, 1.23, 4.56], [1.36, 0.42, 5.58]], "Si": [[9.75, 3.41, 4.93], [4.46, 2.06, 3.32], [9.72, 8.46, 4.05], [3.34, 4.35, 5.13], [10.33, 7.57, 10.41], [9.01, 2.77, 0.18], [5.39, 6.17, 4.73], [9.63, 2.23, 2.91], [2.72, 0.05, 4.76], [10.19, 10.08, 1.4], [0.12, 10.18, 6.3], [1.47, 8.35, 3.18], [2.81, 10.42, 1.76], [6.24, 4.67, 8.16], [4.1, 2.37, 0.63], [2.9, 5.9, 2.89], [7.05, 1.47, 4.6], [0.75, 5.95, 4.97], [8.31, 6.21, 4.83], [6.47, 1.25, 10.0], [1.78, 8.71, 8.46], [5.47, 6.53, 9.8], [3.6, 9.94, 7.4], [5.49, 9.17, 1.09], [5.75, 1.86, 7.39], [9.19, 5.01, 1.17], [1.26, 3.97, 6.99]]}}, "density": {"method": "The volume that VASP's r²SCAN+rVV10 gave after the learned potential's quench.", "known_error": "It was 4% from the measured density (root mean square) in 45 oxide glasses and dense films.", "g_per_cm3": 2.83}, "thermal_conductivity": {"method": "Calculated by the harmonic theory of Allen and Feldman, in r²SCAN+rVV10 without spin, by our plane-wave PAW DFT code. That relaxed the cell's atoms again at its volume, to 0.003 eV/Å, and found its force constants by perturbation theory, at 500 eV and Γ. They were interpolated to 4×4×4 wavevectors, with the long-ranged forces of the Born charges. A mode's diffusivity sums its couplings to the others by the heat flux, and we gave that sum's delta function a Gaussian's standard deviation of 1.7 meV, which is four spacings of the lower half of the modes. The modes have Bose–Einstein statistics, and the structure is frozen at every temperature. Anharmonicity, the long free paths of sound waves, any electrons' heat and a film's interfaces are left out.", "known_error": "It usually reads low, and it failed its check on films. For about 55 bulk oxide glasses at room temperature, it gave a median 0.8 of the measured value, and 0.65 to 1.1 for eight in ten. About a quarter of those were measured as diffusivities, which we multiplied by our own heat capacities. For 19 oxide and nitride films the median was 0.8 too, but that range was 0.5 to 1.6, and it predicted the changes between one laboratory's films no better than assuming none. In–Zn and In–Ga–Zn oxides read 0.45 to 0.75, and no oxide of Hf or Zr could be checked. Other temperatures are nearly unchecked, and the cold values can be much lower still, as Si₃N₄'s was at 100 K.", "at_300_k_w_per_m_k": 1.11, "along_x_y_and_z_at_300_k_w_per_m_k": [1.19, 1.09, 1.04], "by_temperature_w_per_m_k": {"100 K": 0.453, "150 K": 0.695, "200 K": 0.875, "250 K": 1.01, "300 K": 1.11, "400 K": 1.24, "500 K": 1.32, "600 K": 1.38}}, "dielectric_response": {"method": "Perturbation theory in r²SCAN+rVV10 by our DFT code, on a shifted 2×2×2 mesh, with the ions' part from the harmonic modes at Γ. One soft mode can dominate that part in a cell.", "known_error": "These weren't themselves checked against measurements. In 356 oxide cells both constants were a median 2% above those of a method in VASP, whose static constant erred by about 25% against measured oxides. That one was 1.6 to 1.8 times too high for five of nine films with much La or Zr, and only 0.4 to 0.6 of the four highest measured constants, those of Nb₂O₅, SrTa₂O₆, LaLuO₃ and a bismuth borate.", "electronic_dielectric_constant": 3.15, "static_dielectric_constant": 6.73, "mean_born_charges_e": {"Al": 2.63, "Ca": 2.47, "N": -2.2, "O": -1.85, "Si": 3.16}}, "run_times": ["r²SCAN+rVV10 relaxation, perturbation theory with a field and Allen–Feldman sums in our DFT code (97 atoms): 293 s on 16 vCPUs (AMD EPYC)."]}